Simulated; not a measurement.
{"formula": "Ba2PdScO6", "space_group": "Fm-3m", "property": "magnetocrystalline anisotropy and orbital moments", "method": {"name": "r²SCAN with spin–orbit coupling, by second variation with a local stand-in for r²SCAN's exchange–correlation kernel in the spins' response", "program": "dft", "known_error": "On 20 ferromagnetic metals in our tests, given their measured structures and orders, it had the measured easy direction for 15 and the anisotropy constant within a factor of two for 10, but another order can reverse its sign."}, "notes": ["These values belong to the calculated collinear order, which may well not be the real one, and another order would have others.", "The finest k-mesh has 343 points, with 84 empty bands and a smearing of 0.1 eV.", "By its cubic symmetry the crystal has no anisotropy of second order.", "The remaining notes are on the crystal's structure and ground state.", "Without a U, r²SCAN can turn an insulating oxide or halide with moments into a metal.", "r²SCAN can give a metal moments that are too large, or that the real one lacks, and can choose the wrong order."], "caution": "The crystal's structure or ground state is in some doubt; see the notes after the results.", "structure": {"cell": {"a": 8.144}, "sites": [["Ba", "8c", 0.25, 0.25, 0.25], ["Pd", "4a", 0, 0, 0], ["Sc", "4b", 0.5, 0.5, 0.5], ["O", "24e", 0.2438, 0, 0]], "relaxed_in": "r²SCAN", "starting_structure": "a calculated one from the Alexandria database"}, "values": {"anisotropy_constant_MJ_per_m3": null}, "ground_state": {"method": "r²SCAN", "program": "dft", "energy_above_hull_meV_per_atom": 8, "magnetic_order": "ferromagnetic"}, "notes_on_the_results": {"notes": ["None of the figures below is given as a value, since it is an oxide or a halide that comes out as a metal, which is often false and then spoils the anisotropy.", "Spin–orbit coupling is added to the collinear state by second variation. In r²SCAN the spin moments within atomic spheres are Pd 0.27, O 0.11 μB. The net spin moment gives μ₀M = 0.09 T.", "Orbital moments within atomic spheres, in second variation, with the spins along a, and positive where parallel to the atom's spin: Pd 0.034; O 0.007 μB.", "The remaining notes are on the crystal's structure and ground state.", "The Pd ions lie on a symmetry axis and, by a rough count from the net moment, may have their d level partly filled. Uniform strains that split it led to no clearly lower state, but no run started from a Jahn–Teller distortion that alternates from ion to ion. So r²SCAN could have missed a gap that needs such a distortion, or an order of the orbitals or charges."]}, "run_times": {"this_property": ["r²SCAN single point with force-theorem magnetic anisotropy (10 atoms, 7×7×7 k-mesh, spin-polarised): 31 s on 4 vCPUs (AMD EPYC)."]}}